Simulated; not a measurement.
{"fragment": "SiHCl2", "formula": "SiHCl2", "covered_by": "Si*, 12 in the cell, or 8.9 a nm²", "face": "Mo₃Si(110)", "about": "Part of a network of reactions for the thermal atomic layer deposition of Mo3Si on itself. The slab was cut from the crystal at rev-vdW-DF2's lattice (a = 4.891 Å), and is 6.7 Å thick, with its lowest 44% of atoms held and Si outermost. In rev-vdW-DF2 it had the lowest surface energy of 15 endings of 5 low-index faces that aren't polar, each in its smallest cell, at chemical potentials midway between those of the film's equilibria with its two neighbouring solids. In rev-vdW-DF2's tests of this slab with Cl, CO and an adatom, a finer k-mesh than the energies' moved an energy of adsorption by up to 0.008 eV (0.5%), a wider cell (where the site was the same) by 0.005 eV (0.3%), and more held layers by 0.05 eV (3.1%), where the percentages are of those energies' mean size.", "method": "Plane-wave PAW DFT in our DFT code. rev-vdW-DF2 made the structures and vibrations, from starts that learned potentials proposed, and r²SCAN+rVV10, optB88-vdW and RPBE are single points on those structures. optB88-vdW is close kin to rev-vdW-DF2, so their agreement shows little. RPBE has no dispersion, so it binds large fragments too weakly, to the slab and to each other. A star marks what is adsorbed. Energies are electronic, with no zero-point energy unless they say so. PET-MAD ran with D3 dispersion. The slab is Mo48Si24, with its lowest 32 atoms held, in a cell of 1.35 nm² by 25 Å, with a dipole correction. Its k-mesh is 2×2 shifted for structures and 3×3 shifted for energies, which are extrapolated from a Gaussian smearing of 0.2 eV. Each energy had a search for lower electronic states. rev-vdW-DF2's also tested for a magnet, and the other methods have spin only where it found one. In a bond or a structure the slab's atoms are marked (s) and the layer's (l), and z is from the slab's highest atom under the layer alone. Atoms count as bonded within 1.22 times the sum of their covalent radii plus 0.1 Å, and hollows of different stacking aren't told apart. Wavenumbers are with the slab held still, so by the reduced mass the stretch of a bond to one of its atoms is too low, by up to about half where that atom is much the lighter. The layer is held still too, so the stretch of a heavy atom's bond to one of its light atoms can be several times too low. The layer serves as the surface. Its atoms stay near their places in the lowest arrangement found in which all touch the slab, and none of the slab's moves by over about 1.8 Å. Each energy is taken against that layer alone. Whatever the equation names is added to the whole layer. Whether such a layer would form, or last at a process's temperature, isn't tested here.", "the_layer_alone_in_rev-vdW-DF2": {"copies_by_their_bonds": {"Si to 3 Mo and 2 Si": 6, "Si to 2 Mo and 2 Si": 4, "Si to 3 Mo and 1 Si": 2}, "contacts_of_bonding_length_between_copies": {"Si–Si": 9}}, "known_errors": ["Against 9 binding energies of H, O and small molecules on Ru, Rh and Ir, derived from measurements, the mean absolute error was 0.33 eV (29% of the mean size) in rev-vdW-DF2, 0.49 (43%) in r²SCAN+rVV10, 0.33 (29%) in optB88-vdW and 0.29 (25%) in RPBE. In rev-vdW-DF2, all of them were too strong. RPBE's error is mostly that of NH₃ and two alkanes, which it binds too weakly or not at all. In rev-vdW-DF2, 7 differences between them of over 0.2 eV (0.61 on average) were 25% off, and 100% had the right sign. So rev-vdW-DF2 missed our pass mark (0.2 eV and 25%, with differences under 50% off and 85% right in sign). Trends between faces are barely tested. No measured case had a halogen, a precursor or a large ligand, or was on Mo or a compound.", "That check is of clean faces. Among spectators only two values were checked, water's binding among O on Ru and CO's barrier to burning among O on Rh (with 0.44 of a layer, against the measured 0.5), and the mean absolute error was 0.18 eV (20% of the mean size) in rev-vdW-DF2, 0.33 (37%) in r²SCAN+rVV10, 0.18 (21%) in optB88-vdW and 0.27 (30%) in RPBE. These are too few for a pass.", "A lower arrangement may exist. A fragment that is no step's reactant has seldom had such a start.", "Of 161 random states and tops on covered faces, a search twice as long from another seed found one lower by over 0.1 eV for 29 (18%), by 1.12 eV at most, and only a higher one for 25. It found one for 1 of the 2 that had none.", "In 14 random cases with no spin in the narrower cells, VASP's r²SCAN+rVV10 gave the saddles' heights over their two ends within 0.008 eV of this program's on average (1.0% of their mean size), and 0.04 eV at worst."], "search": "The learned potential PET-MAD relaxed 112 starts, and then 64 changes to the lowest. Another learned potential relaxed the lowest again, with more starts. DFT relaxed 5 of the proposed structures.", "reaction": "2 HCl(g) + SiH4(g) → SiHCl2* + 2.5 H2(g)", "its_energy_eV": {"covered": {"rev-vdW-DF2": -2.48, "r²SCAN+rVV10": -2.66, "optB88-vdW": -2.57, "RPBE": -1.75, "range": "0.91 eV, 38% of their mean size (0.18 eV without RPBE)", "signs": "agree"}, "clean": {"rev-vdW-DF2": -2.85, "r²SCAN+rVV10": -2.9, "optB88-vdW": -2.84, "RPBE": -2.02}}, "rise_from_the_clean_face_eV": {"rev-vdW-DF2": 0.37, "r²SCAN+rVV10": 0.24, "optB88-vdW": 0.27, "RPBE": 0.27, "range": "0.13 eV, 45% of their mean size (0.13 eV without RPBE)", "signs": "agree"}, "in_rev-vdW-DF2": {"bonded": "Si to 1 Si", "bonded_on_the_clean_face": "Si to 2 Mo and 2 Si; H to 1 Mo", "bonds_to_the_slab_Å": {"Si2–Si(l)": [2.34]}, "own_bonds_Å": {"Cl1–Si2": 2.07, "Si2–H3": 1.49, "Si2–Cl4": 2.06}, "bader_charge_e": -0.05, "bader_charges_e": {"Cl1": -0.74, "Si2": 2.05, "H3": -0.62, "Cl4": -0.74}, "work_function_eV": {"the_layer_alone": 4.97, "with_it": 5.07}, "wavenumbers_cm-1": "20 27 29 98 103 189 295 491 541 698 735 2148", "structure_Å": "Cl1 0.00 0.00 4.54; Si2 -1.22 -1.24 3.43; H3 -0.56 -2.57 3.36; Cl4 -3.03 -1.49 4.39; Si(l) -1.53 -0.20 1.36"}, "run_times": ["a search for a fragment's layers with the learned potential PET-MAD (104 atoms): 2,033 s on 16 vCPUs (AMD EPYC).", "anneals by molecular dynamics, and relaxations with a learned potential, and not DFT (84 atoms): 94 s on one shared H100.", "relaxations with a learned potential, and not DFT, 2 runs (84 to 88 atoms): 1 to 20 s each on one shared H100.", "rev-vdW-DF2 relaxation of a slab in our DFT code, 9 runs (84 to 88 atoms): 54 to 480 s each on 16 vCPUs (AMD EPYC, Intel Xeon).", "rev-vdW-DF2 single point on a slab in our DFT code, with a search for lower electronic states, 5 runs (84 to 88 atoms): 22 to 727 s each on 16 vCPUs (AMD EPYC, Intel Xeon).", "a search for a fragment's poses with the learned potential PET-MAD (88 atoms): 426 s on 16 vCPUs (AMD EPYC).", "r²SCAN+rVV10 single point on a slab in our DFT code, with a search for lower electronic states, 2 runs (84 to 88 atoms): 233 to 465 s each on 16 vCPUs (Intel Xeon).", "optB88-vdW single point on a slab in our DFT code, with a search for lower electronic states, 2 runs (84 to 88 atoms): 45 to 70 s each on 16 vCPUs (AMD EPYC, Intel Xeon).", "RPBE single point on a slab in our DFT code, with a search for lower electronic states, 2 runs (84 to 88 atoms): 61 to 75 s each on 16 vCPUs (Intel Xeon).", "rev-vdW-DF2 force constants of an adsorbate by finite differences in our DFT code (88 atoms): 1,010 s on 16 vCPUs (Intel Xeon)."]}